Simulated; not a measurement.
{"formula": "UCrGa2", "space_group": "P2_1/m", "property": "plasma frequency and Fermi velocity", "method": {"name": "r²SCAN", "program": "The DFT code and BoltzTraP2 26.3.1", "known_error": "In our tests on 28 metals, its plasma frequencies missed the measured ones by 13% in the median and were mostly too high, most of all in the magnets Fe and FeSn, at 1.7 and 2.6 times the measured."}, "notes": ["BoltzTraP2 interpolated the bands from 1596 irreducible k-points. The sums over the Fermi surface are at 300 K, without spin–orbit coupling. The plasma frequency is Drude's, unscreened. All electrons are taken to have one mean free path λ, which isn't calculated. Correlations that make electrons heavier are left out.", "In reality an actinide's 5f bands are much changed by spin–orbit coupling and by correlation, which are left out, so these figures are only a rough guide wherever those bands reach the Fermi level.", "These are the figures of the magnetic order that is given, and can change much with that order.", "The remaining notes are on the crystal's structure and ground state.", "r²SCAN puts the magnetic metals Cr, Fe and Co too low in energy beside many of their compounds, so one that has been made can seem unstable, most of all where that element is among its competing phases.", "A partly filled 5f shell has several states in r²SCAN, and a calculation can end in one that is up to 0.1 eV per atom above the lowest, with another gap and another ranking of the magnetic orders. In our tests, r²SCAN's volumes for metals with moments on uranium ran from 4% too small to 7% too large.", "DFT can miss strong correlation in the 5f bands of uranium, so the real states at the Fermi level may be quite different.", "r²SCAN can give a metal moments that are too large, or that the real one lacks, and can choose the wrong order."], "caution": "The crystal's structure or ground state is in some doubt; see the notes after the results.", "structure": {"cell": {"a": 4.603, "b": 6.525, "c": 4.837, "beta": 110.56}, "sites": [["U", "2e", 0.0332, 0.25, 0.1164], ["Cr", "2e", 0.881, 0.25, 0.6617], ["Ga", "4f", 0.3929, 0.0492, 0.7172]], "relaxed_in": "r²SCAN", "starting_structure": "a calculated one from the Alexandria database"}, "values": {"plasma_frequency_eV": 0.99, "rms_fermi_velocity_1e5_m_per_s": 1.44, "resistivity_times_mean_free_path_1e-16_ohm_m2": 78.4, "lowest_plasma_frequency_eV": 0.74, "highest_plasma_frequency_eV": 1.26, "resistivity_times_mean_free_path_along_best_axis_1e-16_ohm_m2": 53.2, "resistivity_times_mean_free_path_along_worst_axis_1e-16_ohm_m2": 128}, "ground_state": {"method": "r²SCAN", "program": "dft", "energy_above_hull_meV_per_atom": 96, "magnetic_order": "antiferromagnetic"}, "notes_on_the_results": {"notes": ["The plasma frequency is 1.26 eV at 3° from a, 0.90 along b and 0.74 at 3° from the normal to the ab plane, with a root mean square of 0.99. On their own k-mesh, these sums have 0.31 states per eV and atom at the Fermi level.", "The resistivity times λ is 53.2 × 10⁻¹⁶ Ω m² at 3° from a, 86.2 along b and 128 at 3° from the normal to the ab plane, with a harmonic mean of 78.4.", "The remaining notes are on the crystal's structure and ground state.", "The ground state's moments on uranium are the spins alone, without the orbital moments that spin–orbit coupling brings. The real moments on uranium, and their order, may be quite different, and in many such metals they vanish.", "Spin–orbit coupling takes the ground state's density of states at the Fermi level from 0.34 to 0.50 per eV per atom. So large a change may come from a sharp peak, and is then unreliable."]}, "run_times": {"this_property": ["r²SCAN single point with band energies, 10 runs (16 atoms, 320 k-points, spin-polarised): from 52 s to 3.2 min (both of those: bands at 532 k-points) on 16 vCPUs, summing to 18 min.", "BoltzTraP2, band interpolation and Boltzmann transport, 4 runs (16 atoms): from 4 s (16 bands, 87 irreducible k-points) to 20 s (22 bands, 1,596 irreducible k-points) on 4 vCPUs (AMD EPYC), summing to 37 s.", "Together these used 4.8 vCPU-hours."]}}